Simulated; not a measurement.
{"formula": "Y3AuGe3", "space_group": "C2/m", "property": "relaxed structure and formation energy", "method": {"name": "r²SCAN", "program": "our DFT code", "known_error": "On alloys and other crystals with few anions or none in our tests, it missed measured formation enthalpies by 0.05 eV per atom and volumes by 1.5% on average. Its competing phases and elements may have used any of our builds. Put on one zero, their energies agreed within 0.13 meV per atom in nine of ten, but about one magnetic run in fifty ended in another state."}, "notes": ["A learned potential took the relaxation's first steps, and DFT finished it. No distortion of lower symmetry was looked for, except any that an order of spins or orbitals brings, so the crystal may be unstable against one.", "The values with spin–orbit coupling rest on a further run, with no atom moved. All the others leave it out. In our tests on six compounds, our DFT code and VASP differed by 0.01 eV per atom on average in the coupling's effect on the formation energy.", "The hull is built from a list of measured and predicted phases of these elements, in the same method. Most of those were relaxed by a learned potential and then loosely by DFT, which in a few left the potential's cell as it was.", "In our tests the cohesive energies of 22 transition metals missed by 0.4 eV per atom on average, and a compound carries its elements' errors in proportion.", "The states at the Fermi level are averaged over about 0.1 eV.", "A label such as Y1 counts that element's sites, in the structure's order.", "The formation energy is relative to hcp Y (ferromagnetic in r²SCAN, unlike the real metal; the moments lower that metal by about 40 meV per Y atom), fcc Au and diamond Ge.", "Our list of phases has no other structure of this formula, so none was compared."], "values": {"formation_energy_eV_per_atom": -0.921, "energy_above_hull_meV_per_atom": 31, "cohesive_energy_eV_per_atom": 4.84, "band_gap_eV": 0.0, "states_at_fermi_level_per_eV_per_atom": 0.3, "unenhanced_sommerfeld_coefficient_mJ_per_K2_per_mol_of_atoms": 0.72, "density_g_per_cm3": 7.41, "volume_Å3_per_atom": 21.81, "magnetic_order": "none", "formation_energy_with_spin_orbit_eV_per_atom": -0.931, "band_gap_with_spin_orbit_eV": 0.0, "states_at_fermi_level_with_spin_orbit_per_eV_per_atom": 0.3, "dimensions_of_bonding": 3, "is_polar": false, "nearest_neighbours_Å": {"Au–Ge": 2.58, "Ge–Ge": 2.58, "Y–Ge": 2.96}, "neighbours": {"Y1": "7 Ge at 3.01 to 3.45 Å, 4 Au (2 at 3.11, 1 at 3.14 and 1 at 3.37 Å) and 4 Y (1 at 3.62, 1 at 3.72 and 2 at 3.80 Å)", "Y2": "7 Ge at 2.96 to 3.23 Å and 2 Y at 3.52 and 3.55 Å", "Y3": "6 Ge at 2.96 to 3.20 Å, 2 Au at 3.16 Å and 2 Y at 3.55 and 3.62 Å", "Au": "4 Ge (2 at 2.58, 1 at 2.65 and 1 at 2.85 Å) and 6 Y at 3.11 to 3.37 Å", "Ge1": "1 Ge at 2.58 Å, 3 Au (2 at 2.58 and 1 at 2.85 Å) and 6 Y at 3.08 to 3.45 Å", "Ge2": "2 Ge at 2.68 and 2.72 Å and 7 Y (3 at 2.96, 2 at 2.97 and 2 at 3.23 Å)", "Ge3": "1 Au at 2.65 Å, 1 Ge at 2.68 Å (Au–Ge–Ge 101°) and 7 Y (1 at 3.00, 4 at 3.01 and 2 at 3.20 Å)"}, "shortest_distances_of_other_pairs_Å": {"Au–Au": 3.79}, "lowest_mixture_of_other_formulas": [{"formula": "YGe", "space_group": "Cmcm", "share_of_atoms": 0.571, "formation_energy_eV_per_atom": -0.977, "structure_is_from": "the Materials Project"}, {"formula": "YAuGe", "space_group": "P6_3mc", "share_of_atoms": 0.429, "formation_energy_eV_per_atom": -0.919, "structure_is_from": "the Materials Project"}], "energy_above_that_mixture_meV_per_atom": 31}, "structure": {"cell": {"a": 10.714, "b": 4.328, "c": 14.02, "beta": 110.06}, "sites": [["Y", "4i", 0.0304, 0, 0.3772], ["Y", "4i", 0.1031, 0, 0.9256], ["Y", "4i", 0.2399, 0, 0.2224], ["Au", "4i", 0.2576, 0, 0.6129], ["Ge", "4i", 0.3726, 0, 0.4574], ["Ge", "4i", 0.379, 0, 0.925], ["Ge", "4i", 0.4783, 0, 0.7739]], "relaxed_in": "r²SCAN", "before_relaxation": {"source": "a calculated one from the Alexandria database", "space_group": "C2/m", "cell": {"a": 10.788, "b": 4.353, "c": 14.022, "beta": 109.86}, "sites": [["Y", "4i", 0.0269, 0, 0.3764], ["Y", "4i", 0.1041, 0, 0.9251], ["Y", "4i", 0.238, 0, 0.2225], ["Au", "4i", 0.2621, 0, 0.6114], ["Ge", "4i", 0.3726, 0, 0.4545], ["Ge", "4i", 0.3803, 0, 0.9252], ["Ge", "4i", 0.4816, 0, 0.7748]]}}, "notes_on_the_results": {"notes": ["The relaxed crystal is itself among the listed phases, one from Alexandria.", "No lower state came from starting with parallel or opposed spins."]}, "run_times": {"relaxation_and_ground_state": ["The learned potential PET-MAD, first guess at the structure, which DFT may not use (14 atoms): 11 s on 4 vCPUs (AMD EPYC).", "Our DFT code, r²SCAN single point, 3 runs (14 atoms): from 21 s (120 k-points, light settings) to 32 s (36 k-points, spin-polarised) on 4 vCPUs (AMD EPYC), summing to 75 s.", "Our DFT code, r²SCAN single point, 9 runs: from 13 s (14 atoms, 120 k-points, spin-polarised, light settings) to 50 s (28 atoms, 60 k-points, spin-polarised, light settings) on 16 vCPUs (AMD EPYC), summing to 3.6 min.", "Our DFT code, r²SCAN relaxation (14 atoms, 144 k-points, 6 steps): 21 s on 16 vCPUs (AMD EPYC).", "Our DFT code, r²SCAN single point with band energies (14 atoms, 144 k-points, bands at 236 k-points): 27 s on 16 vCPUs (AMD EPYC).", "Our DFT code, r²SCAN single point with density of states (14 atoms, 98 k-points, 784-point k-mesh for the density of states): 17 s on 16 vCPUs (AMD EPYC).", "Our DFT code, r²SCAN+SOC single point with density of states (14 atoms, 98 k-points, 784-point k-mesh for the density of states): 82 s on 16 vCPUs (AMD EPYC).", "Together these used 1.7 vCPU-hours."]}}